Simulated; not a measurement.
{"formula": "Y3Pd3Al", "space_group": "Cmcm", "property": "Bader charges", "method": {"name": "r²SCAN, with Bader's analysis of the density", "program": "our DFT code", "known_error": "In our tests on over 100 crystals, our DFT code's and VASP's mean charges of an element differed by 0.01 e in the median, and by about 0.3 e at most, in perchlorates, where our DFT code's match a calculation with all the electrons."}, "notes": ["Sites are numbered by element in the order of the structure's list, and are given only where an element's atoms differ by 0.05 e or more.", "A Bader charge is not an oxidation state: in a salt it's usually smaller, and in an alloy it also counts how the atoms share the space.", "Our own script averages the atoms' charges, and gives any maximum of the density on a bond between two like atoms of a non-metal or metalloid to those atoms.", "Electrons between the atoms, as in an electride, count as an atom's unless the density has a maximum there."], "structure": {"cell": {"a": 4.043, "b": 10.341, "c": 14.457}, "sites": [["Y", "4c", 0, 0.0112, 0.25], ["Y", "8f", 0, 0.289, 0.1043], ["Pd", "4c", 0, 0.7292, 0.25], ["Pd", "8f", 0, 0.4255, 0.5901], ["Al", "4a", 0, 0, 0]], "relaxed_in": "r²SCAN", "starting_structure": "a calculated one from the Alexandria database"}, "values": {"mean_charges_e": {"Y": 1.64, "Pd": -1.91, "Al": 0.81}, "charges_of_unlike_sites_e": {"Pd1": -1.78, "Pd2": -1.98}, "mean_basin_volumes_Å3": {"Y": 16.7, "Pd": 28.6, "Al": 15.2}}, "ground_state": {"method": "r²SCAN", "program": "our DFT code", "energy_above_hull_meV_per_atom": 42, "magnetic_order": "none"}, "run_times": {"this_property": ["Our DFT code, r²SCAN single point with Bader charges (14 atoms, 300 k-points): 18 s on 16 vCPUs (Intel Xeon)."]}}